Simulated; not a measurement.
{"formula": "RuPd3Pt4", "space_group": "I4/mmm", "property": "relaxed structure and formation energy", "method": {"name": "r²SCAN", "program": "dft", "known_error": "On alloys and other crystals with few anions or none in our tests, it missed measured formation enthalpies by 0.05 eV per atom and volumes by 1.5% on average. Its competing phases and elements may have used any of our builds. Put on one zero, their energies agreed within 0.13 meV per atom in nine of ten, but about one magnetic run in fifty ended in another state."}, "notes": ["A learned potential took the relaxation's first steps, and DFT finished it. No distortion of lower symmetry was looked for, except any that an order of spins or orbitals brings, so the crystal may be unstable against one.", "The values with spin–orbit coupling rest on a further run, with no atom moved and the spins started along c. All the others leave it out.", "The hull is built from a list of measured and predicted phases of these elements, in the same method. Most of those were relaxed by a learned potential and then loosely by DFT, which in a few left the potential's cell as it was.", "In our tests the cohesive energies of 22 transition metals missed by 0.4 eV per atom on average, and a compound carries its elements' errors in proportion.", "The states at the Fermi level are averaged over about 0.1 eV.", "A label such as Pd1 counts that element's sites, in the structure's order.", "The formation energy is relative to hcp Ru, fcc Pd (ferromagnetic in r²SCAN, unlike the real metal; the moments lower that metal by about 10 meV per Pd atom) and fcc Pt.", "Our list of phases has no other structure of this formula, so none was compared.", "The magnetic orders were compared without spin–orbit coupling, which is strong on Ru, and can change which is lowest.", "r²SCAN can give a metal moments that are too large, or that the real one lacks, and can choose the wrong order."], "values": {"formation_energy_eV_per_atom": -0.004, "energy_above_hull_meV_per_atom": 35, "cohesive_energy_eV_per_atom": 5.17, "band_gap_eV": 0.0, "states_at_fermi_level_per_eV_per_atom": 1.34, "unenhanced_sommerfeld_coefficient_mJ_per_K2_per_mol_of_atoms": 3.17, "density_g_per_cm3": 16.61, "volume_Å3_per_atom": 15.01, "magnetic_order": "antiferromagnetic", "kind_of_order_is_decided_in_this_method": true, "net_moment_μB_per_formula_unit": 0.0, "formation_energy_with_spin_orbit_eV_per_atom": -0.007, "band_gap_with_spin_orbit_eV": 0.0, "states_at_fermi_level_with_spin_orbit_per_eV_per_atom": 1.3, "dimensions_of_bonding": 3, "is_polar": false, "nearest_neighbours_Å": {"Pd–Pt": 2.74, "Ru–Pt": 2.74, "Pd–Pd": 2.76}, "neighbours": {"Ru": "8 Pt at 2.74 Å and 4 Pd at 2.76 Å [cuboctahedron]", "Pd1": "8 Pt at 2.74 Å and 4 Ru at 2.76 Å [cuboctahedron]", "Pd2": "4 Pd at 2.76 Å and 8 Pt (4 at 2.79 and 4 at 2.81 Å) [cuboctahedron]", "Pt": "2 Ru at 2.74 Å, 6 Pd (2 at 2.74, 2 at 2.79 and 2 at 2.81 Å) and 4 Pt at 2.76 Å [cuboctahedron]"}, "shortest_distances_of_other_pairs_Å": {"Ru–Ru": 3.91}, "lowest_mixture_of_other_formulas": [{"formula": "PdPt", "space_group": "R-3m", "share_of_atoms": 0.75, "formation_energy_eV_per_atom": -0.04, "structure_is_from": "the Materials Project"}, {"formula": "RuPt", "space_group": "P4/nmm", "share_of_atoms": 0.25, "formation_energy_eV_per_atom": -0.037, "structure_is_from": "Alexandria"}], "energy_above_that_mixture_meV_per_atom": 35}, "structure": {"cell": {"a": 3.906, "c": 15.735}, "sites": [["Ru", "2a", 0, 0, 0], ["Pd", "2b", 0, 0, 0.5], ["Pd", "4e", 0, 0, 0.2495], ["Pt", "8g", 0, 0.5, 0.1225]], "relaxed_in": "r²SCAN", "before_relaxation": {"source": "a calculated one from the Alexandria database", "space_group": "I4/mmm", "cell": {"a": 3.922, "c": 15.9}, "sites": [["Ru", "2a", 0, 0, 0], ["Pd", "2b", 0, 0, 0.5], ["Pd", "4e", 0, 0, 0.2493], ["Pt", "8g", 0, 0.5, 0.1221]]}}, "run_times": {"relaxation_and_ground_state": ["The learned potential PET-MAD, first guess at the structure, which DFT may not use (8 atoms): 20 s on 4 vCPUs (AMD EPYC).", "r²SCAN single point, 8 runs: from 9 s (8 atoms, 64 k-points, spin-polarised) to 68 s (8 atoms, 800 k-points, spin-polarised) on 4 vCPUs (Intel Xeon), summing to 4.5 min.", "r²SCAN single point, 6 runs (spin-polarised): from 13 s (16 atoms, 200 k-points, light settings) to 62 s (32 atoms, 144 k-points, light settings) on 16 vCPUs (AMD EPYC), summing to 3.4 min.", "r²SCAN relaxation, 2 runs (spin-polarised, 5 steps): 18 s (8 atoms, 400 k-points) and 42 s (16 atoms, 160 k-points) on 16 vCPUs (AMD EPYC).", "r²SCAN single point with band energies (16 atoms, 450 k-points, bands at 282 k-points, spin-polarised): 74 s on 16 vCPUs (AMD EPYC).", "r²SCAN single point with density of states (16 atoms, 96 k-points, 768-point k-mesh for the density of states, spin-polarised): 36 s on 16 vCPUs (AMD EPYC).", "r²SCAN+SOC single point with density of states (16 atoms, 96 k-points, 768-point k-mesh for the density of states): 3.1 min on 16 vCPUs (Intel Xeon).", "Together these used 2.8 vCPU-hours."]}}